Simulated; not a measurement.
{"material": "amorphous Ta₅₆Pb₄₄ oxide", "family": "optical oxide films and glasses", "design": {"base": "Ta", "second": "Pb", "second_percent": 44, "third": null, "third_percent": 0, "fourth": null, "fourth_percent": 0}, "nominal_atomic_percent": {"O": 64.79, "Pb": 15.49, "Ta": 19.72}, "method": "One cell of this glass, which learned potentials quenched from the melt and DFT then relaxed. One cell's values scatter about the glass's. Springs kept the hot anions from pairing. So fast a quench leaves more disorder than a real glass has, and the composition may really crystallise or unmix. VASP then calculated the cells in r²SCAN+rVV10 at one k-point, without spin. A cell counts as relaxed if no force is over 0.15 eV/Å. A learned potential proposes how the ions follow a strain or a field, and directions in which it slides are pinned. That can leave one cell's modulus a fifth too high. The moduli are Voigt's averages, an upper bound. Neighbours are counted within 1.32 times the cation's usual distance to its three nearest anions, and their means are over the cations. The mean bond length averages each kind of bond's median. The formation energy is from the elements' crystals and molecules, whose runs had their own cutoff and k-meshes, with no correction. The electrons' responses are plain r²SCAN's. The spectrum is of independent electrons on a finer mesh, with the empty bands raised by HSE06's shift. Tauc's line is fitted where α is 30,000 to 200,000 per cm, and no gap is given where it ends well below the cells' lowest transitions. The index is at 633 nm, from ε∞ in a finite field, with that spectrum's dispersion.", "check_against_measurements": {"summary": "Against measurements on dense films and bulk glasses of oxides and oxynitrides, this method's mean error, and its root-mean-square error in a change, were: density 1% low and 5% (45 cases); Young's modulus 18% low and 21% (29 cases); index 1% high and 3% (34 cases); dielectric constant κ 3% low and 37% (76 cases); Tauc gap 13% low and 23% (31 cases, and 1 with no value). Over amorphous materials of all sorts, they were 1% high and 2% for 50 bond lengths, and 1% high and 13% for 53 coordination numbers. No formation energy or thermal conductivity was compared.", "properties": {"density": {"bar": "met", "least_change_taken_as_resolved": "12%"}, "Young's modulus": {"bar": "missed, with an error in a change of 21% (23% among films), against a bar of 11% and 64% for predicting no change", "least_change_taken_as_resolved": "26%"}, "refractive index": {"bar": "missed, with an error in a change of 4.1% among films, against a bar of 3.5% and 19% for predicting no change", "least_change_taken_as_resolved": "7%"}, "dielectric constant κ": {"bar": "missed, with an error in a change of 37% (45% among films), against a bar of 15% and 90% for predicting no change", "least_change_taken_as_resolved": "57%"}, "Tauc gap": {"bar": "missed, with an error in a change of 23%, against a bar of 9% and 39% for predicting no change", "least_change_taken_as_resolved": "26%"}, "mean bond length": {"bar": "missed, with an error in a change of 2.7% among films, against a bar of 2% and 22% for predicting no change", "least_change_taken_as_resolved": "4%"}, "mean coordination number": {"bar": "missed, with an error in a change of 13% (15% among films), against a bar of 10% and 69% for predicting no change", "least_change_taken_as_resolved": "17%"}}}, "atoms_in_the_cell": {"O": 65, "Pb": 15, "Ta": 20}, "density_g_per_cm3": 8.2, "youngs_modulus_gpa": 64.358, "mean_coordination": 5.571, "mean_bond_length_angstrom": 2.187, "formation_energy_ev_per_atom": -2.57, "static_dielectric_constant": 23.742, "refractive_index": 2.208, "tauc_gap_ev": 3.902, "bulk_modulus_gpa": 55.917, "shear_modulus_gpa": 24.598, "electronic_dielectric_constant": 4.632, "hse06_gap_between_levels_at_gamma_ev": 3.974, "failures": [], "structure_from_the_learned_potential": {"cubic_cell_side_angstrom": 11.697, "positions_angstrom": {"O": [[2.057, 10.344, 8.481], [5.042, 3.247, 0.462], [6.834, 1.961, 6.817], [1.871, 9.678, 1.637], [3.199, 0.343, 2.628], [10.372, 7.673, 2.4], [1.29, 0.74, 4.53], [3.895, 2.055, 4.688], [7.83, 9.861, 8.085], [4.743, 10.603, 1.008], [10.196, 6.009, 9.828], [7.809, 7.167, 2.63], [9.149, 4.779, 0.357], [6.547, 4.952, 7.089], [7.621, 7.328, 9.419], [2.574, 3.028, 7.734], [1.941, 7.886, 6.607], [3.375, 1.095, 11.64], [2.772, 10.178, 10.907], [9.489, 4.911, 3.043], [3.292, 5.714, 0.054], [2.538, 5.568, 5.275], [0.844, 8.023, 10.038], [2.826, 9.982, 4.81], [11.358, 2.748, 11.3], [4.004, 0.891, 9.049], [8.966, 3.07, 7.415], [10.197, 8.803, 9.102], [2.908, 3.293, 10.602], [8.265, 3.176, 4.603], [3.468, 4.509, 2.844], [3.004, 0.154, 6.55], [4.184, 9.527, 7.409], [0.063, 6.647, 4.49], [6.153, 0.915, 11.03], [0.521, 1.315, 7.103], [5.171, 11.397, 4.533], [9.594, 0.267, 6.539], [4.786, 7.22, 4.994], [9.42, 1.774, 2.234], [8.283, 9.66, 3.436], [0.111, 4.454, 6.146], [10.484, 11.331, 4.003], [1.075, 0.378, 0.603], [11.059, 7.22, 7.043], [8.115, 10.482, 10.789], [0.451, 10.354, 6.215], [9.681, 10.293, 1.446], [1.293, 1.219, 9.628], [7.953, 4.389, 9.578], [5.493, 10.035, 10.181], [5.053, 6.493, 2.398], [6.966, 9.129, 1.006], [7.925, 0.556, 4.453], [1.862, 3.148, 1.216], [7.288, 0.054, 1.726], [6.699, 6.025, 11.684], [6.734, 9.163, 5.809], [5.557, 3.143, 9.19], [1.034, 5.744, 8.34], [10.502, 2.147, 5.097], [3.843, 7.816, 9.561], [11.663, 3.578, 2.957], [9.008, 7.735, 11.572], [2.455, 7.428, 3.08]], "Pb": [[9.19, 2.496, 11.592], [6.065, 1.513, 3.381], [1.846, 3.365, 4.466], [5.667, 7.462, 7.038], [11.159, 5.5, 1.476], [8.976, 9.589, 6.147], [5.844, 9.101, 3.704], [6.913, 5.178, 2.109], [4.798, 7.5, 0.319], [11.308, 3.4, 8.031], [0.763, 8.943, 3.403], [0.489, 10.232, 10.265], [5.863, 11.136, 6.863], [9.449, 6.679, 4.393], [3.171, 5.025, 9.046]], "Ta": [[2.29, 9.688, 6.604], [6.46, 10.788, 0.194], [4.714, 1.97, 10.544], [3.671, 6.314, 3.766], [9.971, 3.087, 3.485], [8.536, 1.818, 5.93], [8.432, 9.042, 9.614], [1.372, 2.0, 11.407], [2.826, 11.088, 1.004], [8.953, 11.34, 2.854], [8.795, 8.479, 1.627], [3.823, 9.598, 9.415], [8.309, 5.906, 10.683], [0.83, 6.194, 6.106], [7.064, 3.567, 8.049], [11.423, 7.078, 8.937], [3.29, 0.325, 4.515], [3.442, 4.125, 0.942], [2.377, 1.259, 8.038], [11.483, 0.334, 5.604]]}}, "structure_relaxed_by_dft": {"cubic_cell_side_angstrom": 11.629, "positions_angstrom": {"O": [[2.053, 10.287, 8.438], [5.016, 3.27, 0.474], [6.791, 1.934, 6.772], [1.867, 9.61, 1.642], [3.211, 0.397, 2.596], [10.321, 7.596, 2.319], [1.303, 0.693, 4.484], [3.925, 2.017, 4.72], [7.798, 9.83, 8.027], [4.717, 10.576, 0.986], [10.143, 5.961, 9.798], [7.744, 7.123, 2.615], [9.047, 4.78, 0.372], [6.519, 4.939, 6.978], [7.566, 7.284, 9.294], [2.596, 3.027, 7.663], [1.93, 7.815, 6.609], [3.328, 1.111, 11.568], [2.751, 10.122, 10.85], [9.453, 4.877, 3.019], [3.198, 5.733, 0.073], [2.496, 5.516, 5.284], [0.839, 7.994, 10.037], [2.834, 9.896, 4.765], [11.257, 2.781, 11.224], [3.996, 0.885, 9.013], [8.918, 3.041, 7.391], [10.145, 8.772, 9.032], [2.898, 3.309, 10.553], [8.235, 3.155, 4.568], [3.392, 4.42, 2.894], [3.006, 0.123, 6.517], [4.178, 9.444, 7.374], [0.034, 6.623, 4.469], [6.13, 0.957, 10.975], [0.539, 1.307, 7.061], [5.174, 11.29, 4.472], [9.562, 0.238, 6.514], [4.78, 7.129, 4.969], [9.406, 1.744, 2.205], [8.235, 9.6, 3.367], [0.023, 4.434, 6.134], [10.445, 11.257, 3.973], [1.035, 0.385, 0.616], [10.973, 7.201, 7.026], [8.09, 10.48, 10.713], [0.452, 10.255, 6.19], [9.658, 10.23, 1.412], [1.287, 1.236, 9.573], [7.894, 4.372, 9.507], [5.488, 9.985, 10.102], [4.989, 6.339, 2.365], [6.919, 9.083, 0.97], [7.902, 0.534, 4.426], [1.826, 3.169, 1.208], [7.265, 0.079, 1.703], [6.614, 6.015, 11.591], [6.732, 9.056, 5.759], [5.501, 3.159, 9.118], [1.031, 5.704, 8.306], [10.46, 2.119, 5.085], [3.841, 7.738, 9.529], [0.013, 3.578, 2.976], [8.911, 7.739, 11.443], [2.423, 7.35, 3.064]], "Pb": [[9.079, 2.521, 11.473], [6.016, 1.549, 3.352], [1.839, 3.297, 4.533], [5.674, 7.375, 7.02], [11.142, 5.469, 1.439], [8.983, 9.482, 6.121], [5.815, 9.029, 3.665], [6.908, 5.09, 2.063], [4.711, 7.512, 0.384], [11.226, 3.38, 8.048], [0.714, 8.873, 3.377], [0.442, 10.209, 10.225], [5.88, 11.041, 6.824], [9.338, 6.622, 4.372], [3.196, 5.051, 8.987]], "Ta": [[2.298, 9.618, 6.567], [6.434, 10.767, 0.167], [4.676, 2.01, 10.492], [3.632, 6.234, 3.775], [9.944, 3.06, 3.467], [8.508, 1.787, 5.896], [8.385, 8.999, 9.569], [1.338, 2.014, 11.354], [2.8, 11.04, 1.003], [8.923, 11.308, 2.808], [8.735, 8.453, 1.612], [3.803, 9.527, 9.366], [8.226, 5.905, 10.604], [0.79, 6.157, 6.09], [7.011, 3.555, 7.969], [11.364, 7.045, 8.92], [3.295, 0.29, 4.485], [3.409, 4.15, 0.96], [2.382, 1.26, 7.986], [11.428, 0.305, 5.579]]}}, "run_times": ["melt and quench on the learned potential PET-MAD-S 1.6 (with VASP's single points, to correct its pressure), 6 runs (100 to 102 atoms): 4,401 to 9,115 s each on 4 vCPUs (AMD EPYC, Intel Xeon).", "r²SCAN+rVV10 relaxation in VASP, 6 runs (100 to 102 atoms): 785 to 8,013 s each on 16 vCPUs (AMD EPYC, Intel Xeon).", "r²SCAN response to a field in VASP, 4 runs (100 to 102 atoms): 1,453 to 5,117 s each on 16 vCPUs (AMD EPYC, Intel Xeon).", "r²SCAN response to a field in VASP (again, by damped steps, as the Born charges had missed their sum rule), with no result, 2 runs: 3,576 to 7,231 s each on 16 vCPUs (AMD EPYC, Intel Xeon).", "r²SCAN+rVV10 force constants in VASP, 3 runs (100 to 102 atoms): 855 to 1,434 s each on 16 vCPUs (AMD EPYC).", "r²SCAN+rVV10 elastic constants in VASP, 6 runs (100 to 102 atoms): 1,108 to 1,982 s each on 16 vCPUs (AMD EPYC, Intel Xeon).", "HSE06 levels in VASP, 4 runs (100 to 102 atoms): 274 to 521 s each on 16 vCPUs (AMD EPYC, Intel Xeon).", "r²SCAN optical spectrum in VASP, 4 runs (100 to 102 atoms): 685 to 1,986 s each on 16 vCPUs (AMD EPYC, Intel Xeon).", "r²SCAN response to a field in VASP (again, by damped steps, as the Born charges had missed their sum rule), 2 runs (100 to 102 atoms): 3,986 to 4,474 s each on 16 vCPUs (AMD EPYC)."]}